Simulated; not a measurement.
{"formula": "Cu4AuZn", "space_group": "P2_1/m", "property": "relaxed structure and formation energy", "method": {"name": "r²SCAN", "program": "dft", "known_error": "On alloys and other crystals with few anions or none in our tests, it missed measured formation enthalpies by 0.05 eV per atom and volumes by 1.5% on average. Its competing phases and elements may have used any of our builds. Put on one zero, their energies agreed within 0.13 meV per atom in nine of ten, but about one magnetic run in fifty ended in another state."}, "notes": ["A learned potential took the relaxation's first steps, and DFT finished it. No distortion of lower symmetry was looked for, except any that an order of spins or orbitals brings, so the crystal may be unstable against one.", "The values with spin–orbit coupling rest on a further run, with no atom moved. All the others leave it out.", "The hull is built from a list of measured and predicted phases of these elements, in the same method. Most of those were relaxed by a learned potential and then loosely by DFT, which in a few left the potential's cell as it was.", "In our tests the cohesive energies of 22 transition metals missed by 0.4 eV per atom on average, and a compound carries its elements' errors in proportion.", "The states at the Fermi level are averaged over about 0.1 eV.", "A label such as Cu1 counts that element's sites, in the structure's order.", "The formation energy is relative to fcc Cu, fcc Au and hcp Zn.", "Our list of phases has no other structure of this formula, so none was compared."], "structure": {"cell": {"a": 4.57, "b": 4.278, "c": 7.872, "beta": 90.39}, "sites": [["Cu", "2e", 0.1588, 0.25, 0.0011], ["Cu", "2e", 0.1675, 0.25, 0.3395], ["Cu", "2e", 0.661, 0.25, 0.5065], ["Cu", "2e", 0.6843, 0.25, 0.8271], ["Au", "2e", 0.6612, 0.25, 0.1668], ["Zn", "2e", 0.1615, 0.25, 0.6585]], "relaxed_in": "r²SCAN", "before_relaxation": {"source": "a calculated one from the Alexandria database", "space_group": "P2_1/m", "cell": {"a": 4.591, "b": 4.351, "c": 8.037, "beta": 90.69}, "sites": [["Cu", "2e", 0.1636, 0.25, 0.0013], ["Cu", "2e", 0.1736, 0.25, 0.3391], ["Cu", "2e", 0.6658, 0.25, 0.5057], ["Cu", "2e", 0.6864, 0.25, 0.8272], ["Au", "2e", 0.6664, 0.25, 0.1665], ["Zn", "2e", 0.1661, 0.25, 0.6582]]}}, "values": {"formation_energy_eV_per_atom": -0.073, "energy_above_hull_meV_per_atom": 9, "cohesive_energy_eV_per_atom": 3.49, "band_gap_eV": 0.0, "states_at_fermi_level_per_eV_per_atom": 0.27, "unenhanced_sommerfeld_coefficient_mJ_per_K2_per_mol_of_atoms": 0.64, "density_g_per_cm3": 11.15, "volume_Å3_per_atom": 12.82, "magnetic_order": "none", "formation_energy_with_spin_orbit_eV_per_atom": -0.081, "band_gap_with_spin_orbit_eV": 0.0, "states_at_fermi_level_with_spin_orbit_per_eV_per_atom": 0.27, "dimensions_of_bonding": 3, "is_polar": false, "nearest_neighbours_Å": {"Cu–Zn": 2.51, "Cu–Cu": 2.53, "Cu–Au": 2.63}, "neighbours": {"Cu1": "7 Cu at 2.56 to 2.77 Å, 4 Au (2 at 2.63 and 2 at 2.65 Å) and 1 Zn at 2.70 Å [anticuboctahedron]", "Cu2": "3 Zn (1 at 2.51 and 2 at 2.61 Å), 7 Cu at 2.58 to 2.67 Å and 2 Au at 2.64 and 2.68 Å [anticuboctahedron]", "Cu3": "7 Cu at 2.53 to 2.67 Å, 4 Zn (1 at 2.57, 1 at 2.58 and 2 at 2.63 Å) and 1 Au at 2.67 Å [anticuboctahedron]", "Cu4": "7 Cu at 2.53 to 2.77 Å, 2 Zn at 2.56 and 2.73 Å and 3 Au (2 at 2.66 and 1 at 2.68 Å) [anticuboctahedron]", "Au": "10 Cu at 2.63 to 2.68 Å and 2 Zn at 2.67 Å [anticuboctahedron]", "Zn": "10 Cu at 2.51 to 2.73 Å and 2 Au at 2.67 Å [anticuboctahedron]"}, "shortest_distances_of_other_pairs_Å": {"Zn–Zn": 3.6, "Au–Au": 3.69}, "lowest_mixture_of_other_formulas": [{"formula": "Cu2AuZn", "space_group": "P4/mmm", "share_of_atoms": 0.667, "formation_energy_eV_per_atom": -0.124, "structure_is_from": "Alexandria"}, {"formula": "Cu", "share_of_atoms": 0.333}], "energy_above_that_mixture_meV_per_atom": 9}, "notes_on_the_results": {"notes": ["The relaxed crystal is itself among the listed phases, one from Alexandria.", "No lower state came from starting with parallel spins."]}, "run_times": {"relaxation_and_ground_state": ["The learned potential PET-MAD, first guess at the structure, which DFT may not use (12 atoms): 11 s on 4 vCPUs (AMD EPYC).", "r²SCAN single point, 2 runs (12 atoms): 28 s (60 k-points, spin-polarised) and 28 s (192 k-points, light settings) on 4 vCPUs (Intel Xeon).", "r²SCAN single point, 3 runs (12 atoms): from 9 s to 21 s (both of those: 192 k-points, spin-polarised, light settings) on 16 vCPUs (Intel Xeon), summing to 51 s.", "r²SCAN relaxation, 2 runs (12 atoms, 5 steps): 19 s (252 k-points) and 34 s (576 k-points) on 16 vCPUs (Intel Xeon).", "r²SCAN single point with band energies (12 atoms, 280 k-points, bands at 396 k-points): 11 s on 16 vCPUs (AMD EPYC).", "r²SCAN single point with density of states (12 atoms, 128 k-points, 1,024-point k-mesh for the density of states): 9 s on 16 vCPUs (AMD EPYC).", "r²SCAN+SOC single point with density of states (12 atoms, 128 k-points, 1,024-point k-mesh for the density of states): 88 s on 16 vCPUs (Intel Xeon).", "Together these used 61 vCPU-minutes."]}}